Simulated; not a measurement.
{"formula": "Au3SnP7", "space_group": "P2_1/m", "property": "point defect", "of": {"defect": "Sn vacancy"}, "method": {"name": "HSE06 supercell at one k-point, with the atoms held where r²SCAN left them after a search in PBEsol, and corrected for its size", "program": "VASP 6.6.1, with our DFT code for the band gap and the permittivities, and pydefect 0.10.1 for the correction"}, "notes": ["A shallow level's depth isn't the hybrid's own, since the model takes its mass and permittivity from the study in r²SCAN."], "caution": "Some of these results are doubtful; see the notes after them.", "structure": {"cell": {"a": 6.331, "b": 11.06, "c": 6.449, "beta": 108.72}, "sites": [["Au", "2e", 0.0715, 0.25, 0.3157], ["Au", "4f", 0.3146, 0.6, 0.6881], ["Sn", "2e", 0.69, 0.25, 0.9585], ["P", "2e", 0.2635, 0.25, 0.7146], ["P", "4f", 0.1653, 0.0788, 0.8337], ["P", "4f", 0.2004, 0.5882, 0.2908], ["P", "4f", 0.2812, 0.0917, 0.195]], "relaxed_in": "r²SCAN", "starting_structure": "a calculated one from the Materials Project"}, "values": {"host_band_gap_eV": 0.47, "stable_charges": null, "transition_levels": [{"charges": "0/-1", "above_valence_band_eV": 0.02, "below_conduction_band_eV": 0.46, "kind": "shallow acceptor"}, {"charges": "-1/-2", "above_valence_band_eV": 0.07, "below_conduction_band_eV": 0.41, "kind": "shallow acceptor"}, {"charges": "-2/-3", "above_valence_band_eV": null, "below_conduction_band_eV": null}]}, "ground_state": {"method": "r²SCAN", "program": "our DFT code", "energy_above_hull_meV_per_atom": 0, "magnetic_order": "none"}, "notes_on_the_results": {"notes": ["Charges from +2 to −4 were calculated, in a supercell of 66 atoms whose images lie 10.4 Å apart. There, at one mean-value k-point, away from Γ, VASP relaxed twelve defect structures with PBEsol, and then, with r²SCAN, the best at each charge that the defect held. A relaxation stops, often at its first step in the second functional, once it is predicted to gain under 4 meV more in the first or 8 meV in the second, and that gain is counted. One that runs out of steps may have up to 50 meV left. The size correction (after Kumagai and Oba) uses a static permittivity of 16.7 to 19.2 by axis, from our DFT code's perturbation theory with r²SCAN. That functional gives this crystal a direct gap of only 0.41 eV, so the permittivity is a rough one, from a coarse k-mesh that avoids the points of high symmetry.", "VASP then ran HSE06 on four of the defect's structures and on the perfect cell, with the atoms held. Those are the states that were stable in r²SCAN or might become so, and the hybrid hasn't tested any other charge. The valence-band top is the perfect cell's highest level, moved by r²SCAN's step from its k-point to the true top, and the gap of 0.5 eV is HSE06's by our DFT code. These values leave out spin–orbit coupling, which widens the ground state's gap by 0.02 eV.", "A carrier is widely spread in the hybrid. In so small a cell its exchange with itself and the size correction then make its level too deep, so that isn't settled.", "As the Fermi level rises through the gap, the defect's charge seems to go from 0 to −1, then −2, then −3. (0/−1) is shallow: no deeper state of its hole was found, and a hydrogen-like model with a calculated band mass of 0.38 free-electron masses binds it by roughly 0.017 eV. (−1/−2) is shallow: no deeper state of its hole was found, and a hydrogen-like model with a calculated band mass of 0.38 free-electron masses binds it by roughly 0.066 eV. (−2/−3) isn't settled, and came out 0.31 eV above the valence-band top and 0.16 eV below the conduction-band bottom. No positive state was found to be stable in the gap.", "Counting from the valence-band top, the study from r²SCAN's energies, in the same gap, has (0/−1) shallow, about 0.017 eV from the valence-band top by a hydrogen-like model; (−1/−2) shallow, about 0.066 eV from the valence-band top by a hydrogen-like model; (−2/−3) at 0.18 eV; (−3/−4) at 0.39 eV.", "At a charge of −2, its 3 nearest P (at first 2.65 Å away) move about 0.15 Å inwards, and its 3 nearest Au (at first 2.75 to 2.83 Å away) move about 0.25 Å inwards. At a charge of −3, with one unpaired electron and 44% of the atoms' spin on three Au and one P, its 3 nearest P (at first 2.65 Å away) move about 0.2 Å inwards, and its 3 nearest Au (at first 2.75 to 2.83 Å away) move about 0.2 Å inwards.", "In HSE06 some of the charge is in a band at a charge of −1, so that state is left out.", "At a charge of −2 and −3 a carrier has a wide orbital, which in so small a cell gains up to 0.10 eV too much by exchange with itself, so it may be bound that much less.", "That near the conduction-band bottom, and at so high a charge, (−2/−3) may not lie in the gap at all, given the error of the correction for the cell's size.", "These further numbers aren't settled. A state at a charge of −1 isn't counted, since some of the charge is in a band. If it is counted, then by HSE06's own states, at −1, −2, −3 and −4, (−1/−2) lies 0.00 eV inside the valence band. The energy of so spread a hole depends on the cell. At its one k-point, the perfect crystal's highest filled level lies 0.41 eV below the valence-band top, and the hole gains up to 0.10 eV by exchange with itself.", "The study in r²SCAN has these doubts, which the hybrid hasn't tested. Two or more of the vacancy's holes can bond the anions around it in many ways, and the search began from few of those. In our tests on cations' vacancies a wider one lowered some states by over 1 eV, and changed the stable charges of 25 of 38, mostly by adding a positive one low in the gap. So at the charges that hold that many holes the energy may be too high, and a stable charge or a level may be missing or wrong.", "The remaining notes are on the crystal's structure and ground state.", "In r²SCAN, a gap as narrow as this crystal's is often half the real one, or less."], "on_the_method": {"known_error": "This sort of defect wasn't checked systematically, but donors' levels deeper than 0.1 eV were 0.3 eV from measured ones on average, and anion vacancies' 0.5 eV."}}, "run_times": {"this_property": ["Our DFT code, r²SCAN single point (22 atoms, 24 k-points): 18 s on 4 vCPUs (AMD EPYC).", "Our DFT code, HSE06 single point with band energies, 3 runs (22 atoms, 40 k-points): from 3.0 min (bands at 4 k-points) to 4.3 min (bands at 10 k-points) on 32 vCPUs (AMD EPYC), summing to 12 min.", "Our DFT code, r²SCAN single point with band energies (22 atoms, 48 k-points, bands at 4 k-points): 10 s on 16 vCPUs (AMD EPYC).", "Our DFT code, r²SCAN DFPT permittivity and Born charges with their ground state (22 atoms, 18 k-points): 3.5 min on 16 vCPUs (AMD EPYC).", "Our DFT code, r²SCAN DFPT Γ-point phonons with their ground state (22 atoms, 18 k-points): 26 min on 16 vCPUs (AMD EPYC).", "pydefect, finite-size charge corrections, 17 runs: 2 to 3 s each on 4 vCPUs (AMD EPYC), summing to 42 s.", "Its runs, timed or not, include those on the perfect crystal, and the semilocal search for the defect's structures."]}}